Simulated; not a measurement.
{"material": "Pnma CaZrO₃(010) on Fm-3m NiSi₂(110)", "what": "A dielectric film's permittivity, and the inverse capacitance of its ideal interface, calculated in r²SCAN+rVV10", "check_against_measurements": "The interface capacitance from this method failed its check against measurements, so it is only an ideal, abrupt interface's and shouldn't be taken for a real device's. On six measured capacitors it did worse than guessing, being about 60 m²/F too low for two of amorphous Al₂O₃, for which sapphire stood in, and from 7 too low to 9 too high for the others. The permittivities were far better than guessing, but also missed the bars that were set beforehand: the static one through a few crystals with soft modes, and the electronic one narrowly.", "cell": {"method": "Both lattices are from r²SCAN+rVV10 in VASP, and the electrode is strained to fit the film. This is the pair's smallest fit, whose faces needn't be those that would grow. The learned potential PET-MAD, with D3's dispersion, relaxed 32 placings and chose the endings and how the two lie. r²SCAN+rVV10 in our DFT code then relaxed the stack to 0.01 eV/Å, within any symmetry that it nearly had, and with the electrode's last 3 Å held where that potential left it. The DFT runs have no spin. It wasn't searched for unstable modes, and nothing tests whether the two would react.", "film": {"bulk_lattice_lengths_A": [5.766, 7.999, 5.572], "atoms": 140, "thickness_between_outer_atoms_A": 26.8, "plane_at_the_interface_before_relaxing": "4 Zr and 4 O"}, "electrode": {"bulk_lattice_lengths_A": [5.375, 5.375, 5.375], "atoms": 45, "thickness_between_outer_atoms_A": 7.7, "plane_at_the_interface_before_relaxing": "3 Ni and 6 Si", "strain_in_the_plane": "+3.7% and +1.1%"}, "shortest_distance_across": "1.68 Å, from the electrode's Si to the film's O"}, "definitions": "The permittivity is along the film's normal. For a film of thickness t, 1/C per area is t/(ε ε₀) plus this one interface's inverse capacitance, and a capacitor's other interface adds its own. t counts from where the film would begin if all its atoms had the density of its middle, and each Å by which that plane is moved into the film adds 11.29/ε m²/F. A negative value only means that the film acts thinner than t. The added oxide thickness is the same quantity in Å of SiO₂. The electrode's imperfect screening is included. A small part of that, the Fermi level's rise within its bands, was worked out from its levels outside the program. Here t counts from 1.21 Å above the electrode's highest atom. Our DFT code's own output counts t from the input's dielectric_boundary, midway between the two sides, and lacks that small part, so it prints another value.", "with_relaxed_ions": {"method": "r²SCAN+rVV10, on 5×3 k-points with 0.15 eV of Gaussian smearing. A charged sheet over the film draws in 3×10¹² electrons per cm², and the values come from a straight line through the potential's change in the film. The ions relax in its field, at 0 K, with the film free along its normal and in shear but clamped in its plane. Constant forces cancel those that the first relaxation left.", "program": "Our DFT code (PAW, 500 eV)", "known_error": "The permittivity was a median of 4% from measurements at room temperature, on 39 crystals, but four of the five measured above 30 came out 18 to 110% too high. The inverse capacitance failed its check, and in trials on about 40 stacks a thicker film, a tighter relaxation or an electrode's finer k-mesh moved it by up to 0.8 m²/F, but for one that then fell into another structure.", "warnings": ["Some of these results are doubtful; see the notes after them."], "errors_from_the_lines_bend_and_any_leak_alone": {"permittivity": 0.7, "inverse_capacitance_m2_per_F": 0.05}, "static_permittivity": 47.3, "inverse_interface_capacitance_m2_per_F": 0.8, "added_oxide_thickness_A": 0.3, "notes_on_the_results": {"warnings": ["The gate stack's results may be inaccurate because the permittivity varies by 1.5% near the middle of the film. Use a thicker film of one material.", "So high a permittivity rests on a soft mode, and is very sensitive to the lattice and the temperature."]}}, "with_frozen_ions": {"method": "r²SCAN+rVV10, on 5×3 k-points with 0.15 eV of Gaussian smearing. A charged sheet over the film draws in 3×10¹² electrons per cm², and the values come from a straight line through the potential's change in the film. The ions are frozen.", "program": "Our DFT code (PAW, 500 eV)", "known_error": "The permittivity was 5% too high on average, against 36 measured crystals. This inverse capacitance wasn't compared with measurements. A k-mesh twice as fine moved it by up to 0.3 m²/F on ten electrodes. VASP repeated it within 0.5 on five of the six stacks that had a value in both codes.", "errors_from_the_lines_bend_and_any_leak_alone": {"permittivity": 0.005, "inverse_capacitance_m2_per_F": 0.05}, "electronic_permittivity": 4.23, "inverse_interface_capacitance_m2_per_F": 0.1, "added_oxide_thickness_A": 0.1}, "bulk_crystal": {"method": "The dielectric response of the film's bulk crystal in r²SCAN+rVV10, along the film's normal, at 0 K and in a fixed cell", "program": "our DFT code", "known_error": "Against measurements, the electronic value was 5% too high on average (41 crystals). The static one was a median of 5% off (43), but up to 60% too high where a mode is soft, and over three times too high in rutile.", "warnings": ["Some of these results are doubtful; see the notes after them."], "pressure_at_this_lattice_GPa": -0.7, "static_permittivity": 49.4, "electronic_permittivity": 4.23, "notes_on_the_results": {"warnings": ["The static dielectric tensor may be off by 0.2% because a polar mode is soft. Rerun with .accuracy('high') and without any SCF tolerance, then compare the two tensors."]}}, "structure": {"about": "As relaxed above. The first 140 atoms are the film's.", "cell_in_the_plane_A": [[5.572, 0.0], [0.0, 11.531]], "symbols": "Ca Ca O O O O Zr Zr O O Ca Ca O O O O Zr Zr O O Ca Ca O O O O Zr Zr O O Ca Ca O O O O Zr Zr O O Ca Ca O O O O Zr Zr O O Ca Ca O O O O Zr Zr O O Ca Ca O O O O Zr Zr O O Ca Ca O O O O Zr Zr O O Ca Ca O O O O Zr Zr O O Ca Ca O O O O Zr Zr O O Ca Ca O O O O Zr Zr O O Ca Ca O O O O Zr Zr O O Ca Ca O O O O Zr Zr O O Ca Ca O O O O Zr Zr O O Ni Si Si Ni Si Si Ni Si Si Ni Si Si Ni Si Si Ni Si Si Ni Si Si Ni Si Si Ni Si Si Ni Si Si Ni Si Si Ni Si Si Ni Si Si Ni Si Si Ni Si Si", "positions_A": "3.00 0.32 41.79; 5.51 3.20 41.79; 3.41 2.55 41.97; 5.11 5.43 41.97; 1.13 1.73 40.46; 1.82 4.61 40.46; 0.10 -0.02 40.04; 2.85 2.86 40.04; 4.61 3.92 39.61; 3.90 1.04 39.61; 2.93 5.42 37.99; 5.59 2.54 37.99; 2.26 3.09 38.01; 0.68 0.21 38.01; 3.96 1.12 36.48; 4.55 4.00 36.48; 2.86 2.84 36.02; 0.08 -0.04 36.02; 1.77 4.58 35.56; 1.17 1.70 35.56; 2.79 0.26 34.01; 0.15 3.14 34.01; 3.47 2.60 34.02; 5.04 5.48 34.02; 1.18 1.69 32.48; 1.76 4.57 32.48; 0.08 -0.04 32.02; 2.86 2.84 32.02; 4.55 3.99 31.56; 3.96 1.11 31.56; 2.94 5.43 30.03; 5.57 2.54 30.02; 2.25 3.09 30.03; 0.68 0.20 30.03; 3.96 1.11 28.49; 4.55 4.00 28.49; 2.86 2.84 28.03; 0.07 -0.04 28.03; 1.76 4.57 27.57; 1.17 1.69 27.58; 2.78 0.26 26.04; 0.15 3.14 26.04; 3.47 2.60 26.04; 5.04 5.48 26.03; 1.18 1.69 24.52; 1.77 4.58 24.49; 0.08 -0.04 24.04; 2.86 2.84 24.04; 4.56 3.98 23.59; 3.96 1.11 23.57; 2.91 5.43 22.06; 5.58 2.54 22.02; 2.25 3.10 22.06; 0.70 0.20 22.06; 3.98 1.13 20.49; 4.52 4.02 20.51; 2.85 2.84 20.07; 0.11 11.47 20.05; 1.68 4.56 19.63; 1.18 1.70 19.65; 2.85 0.24 18.01; 0.17 3.08 18.08; 3.44 2.82 18.07; 4.98 5.48 17.91; 1.29 1.58 16.66; 1.64 4.44 16.64; 5.63 -0.02 16.05; 2.82 2.77 16.10; 4.52 3.96 15.26; 3.99 1.16 16.05; 3.00 6.09 41.79; 5.51 8.97 41.79; 3.41 8.31 41.97; 5.11 11.19 41.97; 1.13 7.50 40.46; 1.82 10.38 40.46; 0.10 5.74 40.04; 2.85 8.63 40.04; 4.61 9.68 39.61; 3.90 6.80 39.61; 2.93 11.19 37.99; 5.59 8.31 37.99; 2.26 8.85 38.01; 0.68 5.97 38.01; 3.96 6.88 36.48; 4.55 9.77 36.48; 2.86 8.61 36.02; 0.08 5.73 36.02; 1.77 10.35 35.56; 1.17 7.46 35.56; 2.79 6.03 34.01; 0.15 8.91 34.01; 3.47 8.37 34.02; 5.04 11.25 34.02; 1.18 7.46 32.48; 1.76 10.34 32.48; 0.08 5.73 32.02; 2.86 8.61 32.02; 4.55 9.76 31.56; 3.96 6.88 31.56; 2.94 11.19 30.03; 5.57 8.31 30.03; 2.26 8.85 30.03; 0.68 5.97 30.02; 3.96 6.88 28.49; 4.55 9.76 28.49; 2.86 8.61 28.03; 0.08 5.73 28.03; 1.76 10.34 27.57; 1.17 7.45 27.57; 2.78 6.03 26.03; 0.15 8.91 26.03; 3.47 8.36 26.03; 5.04 11.25 26.04; 1.17 7.45 24.48; 1.75 10.33 24.51; 0.06 5.72 24.04; 2.86 8.61 24.04; 4.54 9.76 23.58; 3.95 6.87 23.58; 2.95 11.18 22.02; 5.58 8.31 22.05; 2.27 8.83 22.03; 0.64 5.98 22.02; 3.90 6.84 20.48; 4.56 9.74 20.49; 2.85 8.59 20.04; 5.61 5.73 20.05; 1.82 10.35 19.63; 1.14 7.46 19.60; 2.74 5.95 18.15; 0.14 8.92 17.99; 3.48 8.24 18.03; 5.14 11.31 18.10; 1.38 7.26 16.64; 1.70 10.20 16.66; 0.22 5.75 16.06; 2.90 8.72 16.12; 4.57 9.75 16.05; 4.35 7.18 15.15; 0.62 9.49 6.13; 2.08 11.41 6.00; 4.73 11.41 6.00; 3.41 11.40 8.00; 4.77 9.48 7.87; 2.05 9.48 7.87; 0.62 9.47 9.75; 1.96 11.40 9.75; 4.85 11.40 9.75; 3.38 11.40 11.54; 4.75 9.50 11.63; 2.03 9.49 11.62; 0.60 9.50 13.35; 2.01 11.40 13.48; 4.78 11.42 13.36; 0.62 1.80 6.13; 2.08 3.72 6.00; 4.73 3.72 6.00; 3.41 3.71 8.00; 4.77 1.79 7.87; 2.05 1.79 7.87; 0.63 1.80 9.75; 2.01 3.71 9.82; 4.84 3.71 9.80; 3.48 3.70 11.72; 4.77 1.77 11.63; 2.06 1.80 11.61; 0.63 1.76 13.34; 1.88 3.69 13.45; 4.98 3.77 13.65; 0.62 5.64 6.13; 2.08 7.56 6.00; 4.73 7.56 6.00; 3.41 7.56 8.00; 4.77 5.63 7.87; 2.05 5.64 7.87; 0.62 5.64 9.77; 2.00 7.56 9.81; 4.83 7.56 9.81; 3.43 7.58 11.71; 4.74 5.65 11.67; 2.15 5.63 11.58; 0.71 5.64 13.25; 1.84 7.60 13.48; 4.91 7.47 13.59"}, "run_times": ["structure search with the learned potential PET-MAD and D3 (185 atoms): 455 s on 16 vCPUs (AMD EPYC).", "r²SCAN+rVV10 relaxation of the stack in our DFT code (185 atoms): 944 s on 32 vCPUs (AMD EPYC).", "r²SCAN+rVV10 gating of the stack with frozen ions in our DFT code (185 atoms): 880 s on 32 vCPUs (AMD EPYC).", "r²SCAN+rVV10 gating of the stack with relaxed ions in our DFT code (185 atoms): 3,468 s on 60 vCPUs (Intel Xeon).", "r²SCAN+rVV10 dielectric response of the bulk crystal in our DFT code (20 atoms): 109 s on 16 vCPUs (AMD EPYC)."]}